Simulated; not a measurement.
{"formula": "NiGeS3", "space_group": "C2/m", "property": "band gap under pressure", "method": {"name": "r²SCAN+rVV10, from cells of slightly less and more volume with the shape and atoms relaxed, at 0 K", "program": "dft", "known_error": "In our tests of r²SCAN on nine mostly stiff crystals without moments, the gap's dE/d ln V was on average 1.0 eV from the measured one and its dE/dP 7 meV per GPa, though a soft crystal's error per GPa can be many times that."}, "notes": ["Its molecules, chains or layers are only weakly bound to one another, so the modulus, and any slope per GPa, is rough."], "caution": "Some of these results are doubtful; see the notes after them.", "structure": {"cell": {"a": 14.129, "b": 3.339, "c": 8.877, "beta": 105.19}, "sites": [["Ni", "4i", 0.1152, 0, 0.4666], ["Ge", "4i", 0.4143, 0, 0.2013], ["S", "4i", 0.1293, 0, 0.9648], ["S", "4i", 0.3234, 0, 0.3742], ["S", "4i", 0.4225, 0, 0.6997]], "relaxed_in": "r²SCAN+rVV10", "starting_structure": "a guess, made by putting other elements into another crystal's structure, and relaxing or resizing it with learned potentials"}, "values": {"gap_slope_with_pressure_meV_per_GPa": -58.9, "gap_slope_with_log_volume_eV": 1.3, "least_direct_gap_slope_with_log_volume_eV": 0.4, "hydrostatic_bulk_modulus_GPa": 22.0}, "ground_state": {"method": "r²SCAN+rVV10", "program": "dft", "energy_above_hull_meV_per_atom": 32, "band_gap_eV": 0.98, "magnetic_order": "none"}, "notes_on_the_results": {"notes": ["With 2% less and more volume (steps of 0.02 in ln V), and the shape and atoms relaxed, the pressure changes by +0.50 and −0.38 GPa, which is a bulk modulus of 22.0 GPa. Each 1% of volume changes a by 0.38%, b by 0.05% and c by 0.52%, and the angles too.", "The r²SCAN+rVV10 gap changes by −25 meV when squeezed and by +27 meV when stretched, so dE/d ln V is 1.30 eV and dE/dP is −58.9 meV per GPa.", "The least direct gap changes by −7 meV when squeezed and by +9 meV when stretched, so its dE/d ln V is 0.40 eV and its dE/dP is −18.1 meV per GPa.", "A slope of under 1 eV in the volume is within the method's error, so even its sign is unsure.", "The remaining notes are on the crystal's structure and ground state.", "At its size, the gap in r²SCAN+rVV10 is typically 20 to 40% too narrow, by our tests, and can be under half the real one."]}, "run_times": {"this_property": ["r²SCAN+rVV10 relaxation in a fixed cell, 9 runs (10 atoms, 240 k-points): from 8 s (1 step) to 19 s (5 steps) on 16 vCPUs (AMD EPYC), summing to 2.0 min.", "r²SCAN+rVV10 single point with band energies, 3 runs (10 atoms, 60 k-points): from 6 s (bands at 68 k-points) to 6 s (bands at 61 k-points) on 16 vCPUs (AMD EPYC), summing to 18 s.", "Together these used 38 vCPU-minutes."]}}